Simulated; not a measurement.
{"formula": "SrPd2In", "space_group": "Pmma", "property": "plasma frequency and Fermi velocity", "method": {"name": "r²SCAN", "program": "The DFT code and BoltzTraP2 26.3.1", "known_error": "In our tests on 28 metals, its plasma frequencies missed the measured ones by 13% in the median and were mostly too high, most of all in the magnets Fe and FeSn, at 1.7 and 2.6 times the measured."}, "notes": ["BoltzTraP2 interpolated the bands from 1309 irreducible k-points. The sums over the Fermi surface are at 300 K, without spin–orbit coupling. The plasma frequency is Drude's, unscreened. All electrons are taken to have one mean free path λ, which isn't calculated. Correlations that make electrons heavier are left out."], "structure": {"cell": {"a": 5.651, "b": 4.477, "c": 7.189}, "sites": [["Sr", "2e", 0.25, 0, 0.2823], ["Pd", "2b", 0, 0.5, 0], ["Pd", "2e", 0.25, 0, 0.8632], ["In", "2f", 0.25, 0.5, 0.6592]], "relaxed_in": "r²SCAN", "starting_structure": "a calculated one from the Alexandria database"}, "values": {"plasma_frequency_eV": 4.5, "rms_fermi_velocity_1e5_m_per_s": 6.7, "resistivity_times_mean_free_path_1e-16_ohm_m2": 17.2, "lowest_plasma_frequency_eV": 4.11, "highest_plasma_frequency_eV": 4.71, "resistivity_times_mean_free_path_along_best_axis_1e-16_ohm_m2": 15.7, "resistivity_times_mean_free_path_along_worst_axis_1e-16_ohm_m2": 21.1}, "ground_state": {"method": "r²SCAN", "program": "dft", "energy_above_hull_meV_per_atom": 43, "magnetic_order": "none"}, "notes_on_the_results": {"notes": ["The plasma frequency is 4.71 eV along a, 4.66 along b and 4.11 along c, with a root mean square of 4.50. On their own k-mesh, these sums have 0.39 states per eV and atom at the Fermi level.", "The resistivity times λ is 15.7 × 10⁻¹⁶ Ω m² along a, 15.9 along b and 21.1 along c, with a harmonic mean of 17.2.", "The remaining notes are on the crystal's structure and ground state.", "Another structure of this formula, one from OQMD in space group P6_3/mmc, lies 31 meV per atom below the crystal."]}, "run_times": {"this_property": ["r²SCAN single point with band energies (8 atoms, 240 k-points, bands at 81 k-points): 30 s on 4 vCPUs (Intel Xeon).", "r²SCAN single point with band energies, 6 runs (8 atoms, 240 k-points): from 7 s (bands at 490 k-points) to 20 s (bands at 320 k-points) on 16 vCPUs, summing to 74 s.", "BoltzTraP2, band interpolation and Boltzmann transport, 4 runs (8 atoms, 6 bands): from 6 s (81 irreducible k-points) to 13 s (1,309 irreducible k-points) on 4 vCPUs (AMD EPYC), summing to 37 s.", "Together these used 24 vCPU-minutes."]}}